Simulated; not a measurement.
{"formula": "Ti3Zn4", "space_group": "R-3", "property": "optical response and colour of a metal", "method": {"name": "r²SCAN", "program": "dft", "known_error": "In our tests on 21 metals, its reflectance near 633 nm missed the measured one by 4 percentage points in the median, but by 19 to 28 in copper, TiN and AuAl₂, and in an earlier test by 38 in VN."}, "notes": ["The spectrum is that of independent particles, without local fields or spin–orbit coupling. The free electrons' damping isn't calculated, but taken as 0.1 eV. The transitions between bands are smeared by 0.1 eV, and their lifetimes, which would smooth peaks and dips, are left out.", "A reflectance is a flat surface's at normal incidence, and the colour is that of its mirror reflection in daylight. They and ε are means over polarisations. The film is free-standing and has that mean ε, and the sunlight is AM1.5G. The sphere is far smaller than the wavelength, and a value for a range is a mean over photon energy.", "The lowest plasmon is taken as the first energy at which ε₁ rises through zero with an ε₂ under 2, or under 5 if that zero is sharp. The strongest peak of energy loss can lie far higher. Over 8 eV ε₁ often grazes zero, so the plasmon can be many eV wide, and another zero could have counted. Its energy hasn't been tested against measurement."], "values": {"unscreened_plasma_energy_of_free_electrons_eV": 2.18, "least_unscreened_plasma_energy_over_polarisations_eV": 2.02, "polarisation_of_plasmon_and_onset": "along c", "lowest_plasmon_eV": 15.21, "interband_onset_eV": null, "reflectance_percent": {"450 nm": 52, "550 nm": 53, "633 nm": 55, "650 nm": 55}, "permittivity_at_633_nm": {"ε1": 0.35, "ε2": 22}, "interband_ε2": {"0.5 eV": 57, "0.75 eV": 38, "1 eV": 28, "1.25 eV": 28, "1.5 eV": 28, "2 eV": 21, "3 eV": 11, "5 eV": 8.7}, "colour_CIELAB": {"L*": 78, "a*": 1, "b*": 2, "C*": 2}, "sunlight_absorbed_by_an_opaque_piece_percent": 45, "daylight_through_a_10_nm_film_percent": 23, "width_of_hyperbolic_range_eV": 0.0, "absorption_of_a_small_sphere_in_water_um2_per_um3": {"400 to 700 nm": 16, "700 to 1350 nm": 4.6}, "mean_interband_ε2_from_800_to_2500_nm": 33}, "structure": {"cell": {"a": 11.618, "c": 5.41}, "sites": [["Ti", "18f", 0.0437, 0.2342, 0.1696], ["Zn", "3a", 0, 0, 0], ["Zn", "3b", 0, 0, 0.5], ["Zn", "18f", 0.0459, 0.2353, 0.6628]], "relaxed_in": "r²SCAN", "starting_structure": "a calculated one from the Alexandria database"}, "ground_state": {"method": "r²SCAN", "program": "dft", "energy_above_hull_meV_per_atom": 84, "magnetic_order": "none"}, "notes_on_the_results": {"notes": ["The free electrons' plasma energy is 2.18 eV (2.0 across c and 2.5 along c). The plasmon is given for light polarised along c, where the crystal conducts best. That polarisation's ε₁ first rises through zero at 0.61 eV, but with an ε₂ of 38 that is too damped to count as a plasmon. The lowest zero that is sharp, or has little loss, is the plasmon at 15.21 eV.", "Up to 8 eV, the mean ε₂ of the transitions between bands has a local peak of 15 at 6.4 eV. For light polarised along c, the ε₂ of the transitions between bands is already over 1 at 0.3 eV, the lowest energy that is looked at, so no onset is given. A clear window, in which it stays under 1 just above the plasmon, is looked for only where the plasmon lies under 5 eV.", "At 633 nm, by axis, ε is 0.94 + 23i across c and −0.84 + 21i along c.", "Between 0.5 and 5 eV, a small sphere of it in water absorbs with its most prominent peak at 3.97 eV, where its cross-section for each volume is 50 μm² per μm³ and ε is −0.14 + 6.7i for the polarisation that absorbs most. The sphere's plasmon needs ε₁ near −3.5 and a small ε₂.", "From 1.65 eV to 2.15 eV, ε₁ is negative for one polarisation and positive for another, and that is the widest of several such stretches. But to count as hyperbolic it has to be larger in size than ε₂ in both, and no such range is 0.05 eV wide. Within that stretch it comes nearest at 1.96 eV, where ε is 0.92 + 23i across c and −0.84 + 21i along c."]}, "run_times": {"this_property": ["r²SCAN single point with independent-particle optics (14 atoms, 320 k-points, 180 bands, k·p interpolation between the k-points): 26 s on 16 vCPUs (AMD EPYC)."]}}